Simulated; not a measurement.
{"formula": "Ba6Ni5O15", "space_group": "R32", "property": "pair of antisites", "of": {"defect": "Ba and Ni on each other's sites", "charge": 0}, "method": {"name": "r²SCAN+U (U = 2.4 eV on Ni) supercell, relaxed in a fixed cell", "program": "dft", "known_error": "It wasn't checked against measurement; in seven tests a larger cell changed it by up to 0.34 eV, and may change it by more where the two atoms aren't neighbours or leave their sites."}, "notes": ["Only the neutral defect was calculated, though in a crystal with a gap a charged one may cost less.", "An element's sites are numbered in the order in which the structure lists them.", "The remaining notes are on the crystal's structure and ground state.", "In our tests on oxides of divalent Mn or Ni, the gap in r²SCAN with a U was mostly too narrow, by up to 1.8 eV.", "r²SCAN+U can choose the wrong magnetic order, or give one to a crystal that really has none."], "caution": "The crystal's structure or ground state is in some doubt; see the notes after the results.", "structure": {"cell": {"a": 9.937, "c": 12.726}, "sites": [["Ba", "9d", 0.6487, 0, 0], ["Ba", "9e", 0.3355, 0, 0.5], ["Ni", "3a", 0, 0, 0], ["Ni", "6c", 0, 0, 0.2099], ["Ni", "6c", 0, 0, 0.4049], ["O", "9e", 0.8564, 0, 0.5], ["O", "18f", 0.0076, 0.1499, 0.6865], ["O", "18f", 0.0141, 0.8596, 0.1239]], "relaxed_in": "r²SCAN+U (U = 2.4 eV on Ni)", "starting_structure": "a calculated one from the Materials Project"}, "values": {"energy_to_exchange_two_nearby_atoms_eV": null}, "ground_state": {"method": "r²SCAN+U", "program": "dft", "energy_above_hull_meV_per_atom": 0, "magnetic_order": "ferromagnetic", "kind_of_order_is_decided_in_this_method": false}, "notes_on_the_results": {"notes": ["Its energy isn't settled. It changes how the orbitals are filled over 5.1 Å away, so the supercell has left the crystal's state. A pair that lies 2.18 eV above the cheapest fails a check. Of the 39 atoms over 5.1 Å away, it moves 1 by more than the 0.5 Å that is allowed. The largest such move is Ni's 0.90 Å, so the supercell may be too small for it, or the crystal unstable. The crystal itself has a lower form, into which the defect lets it relax. With both atoms back on their own sites, the supercell of 104 atoms relaxes to 2 meV per atom under the crystal, or 0.26 eV in all. There O has moved furthest, by 1.72 Å, and to within 0.1 Å the space group is P1. It changes the moments of atoms over 5.1 Å away by up to 1.7 μB, so the supercell has left the crystal's magnetic state. In a supercell of 104 atoms that repeats every 12.2 Å, the calculation gave 3.02 eV for the exchange of Ba2–Ni2 (3.35 Å). A lone swap's energy in this crystal may be very different, so nothing here counts as a value. A learned potential (PET-OMat) gave DFT its first guess.", "The remaining notes are on the crystal's structure and ground state.", "The magnetic order is undecided, since the lowest states are too close to rank with confidence. The spins lie 7.1 Å or more apart and hardly couple, so they would be paramagnetic at all but the lowest temperatures."]}, "run_times": {"this_property": ["The learned potential PET-OMat, relaxations of a supercell with an antisite pair, 2 runs (104 atoms): 97 s (2 defect positions) and 3.0 min (6 defect positions) on 16 vCPUs.", "r²SCAN+U relaxation in a fixed cell, 14 runs (104 atoms, 4 k-points, spin-polarised): from 2.4 min (7 steps) to 15 min (38 steps) on 16 vCPUs (AMD EPYC), summing to 84 min.", "r²SCAN+U single point, 17 runs (spin-polarised): from 27 s (26 atoms, 108 k-points) to 8.5 min (104 atoms, 3×3×3 k-mesh) on 16 vCPUs (AMD EPYC), summing to 59 min.", "r²SCAN+U single point (26 atoms, 16 k-points, spin-polarised): 27 s on 4 vCPUs (AMD EPYC).", "Together these used 39 vCPU-hours.", "Its runs, timed or not, include those on the perfect crystal."]}}